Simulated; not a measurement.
{"material": "amorphous SiO₂/largely crystalline HfO₂ with an oxide layer of 50% Gd and 50% P", "family": "dipole layers between amorphous silica and largely crystalline hafnia", "design": {"dopant": "P", "codopant": "Gd", "share": 50}, "added_cations_1e14_per_cm2": {"Gd": 3.63, "P": 3.63}, "method": "Learned potentials made this structure. NEP89 quenched the two films, and PET-MAD relaxed them, and then, with every mass set to 25 u, melted the middle of the stack at 5000 K, held it at 3200 K for 4.5 ps, cooled it to 1400 K in 9 ps and then to 100 K, and relaxed it. r²SCAN in VASP at 420 eV (PAW, Γ point, dipole correction) then relaxed it for up to 12 steps, towards 0.12 eV/Å. Atoms tagged 0 stayed where the potentials put them, and those tagged 2 moved as one body. A threshold shift is the vacuum step of a blank, which is the same stack with a layer of HfO₂, less this stack's. The learned potential is poor for open 4f shells, so it melted Y in place of Gd, and only the DFT relaxation tells the two apart. There Gd is trivalent, with its 4f electrons held in the core, so their levels are left out of the gap. In trials with P alone, no chain of bonds joined the silica to the hafnia in 3 of 16 cells. The shift of such a cell is that of two separate faces with the oxide between them, and not of a bonded gate stack. Our DFT code has no PAW file of Eu, Gd or Yb with 4f in the core, so VASP calculated these cells. The undoped ones are our DFT code's.", "check_against_measurements": "This method missed its check: for six elements, differences between mean shifts were 0.32 V off, where 0.25 was allowed and predicting no change gives 0.44. That supports a large change's direction, and not its size. The other quantities are unchecked. Measured with Gd alone, in other stacks: about −0.35 V from a cap of unknown dose, though +0.11 V without the gate's silicon overlayer (Caraveo-Frescas et al., Applied Physics Letters, 2012). No measured shift was compared for P.", "limits": "There is no silicon channel, gate metal or fixed charge, and the layer was put at the interface by hand. The potentials have no explicit long-range electrostatics. PET-MAD's energies favour large dipoles more than r²SCAN's do, so it probably exaggerates differences between layers. The slab's free faces can set its gap. The melt's height is fixed by an assumed volume for each oxide, which the added thickness mostly repeats.", "note": "This is one small glass. Its step scatters from glass to glass by 0.6 to 1.2 V, depending on the layer, so only the mean of many is a prediction. A state's shares are of its weight inside VASP's PAW spheres, and another division would give other shares.", "zero_of_the_shifts": "The blank only adds HfO₂ to HfO₂, which should shift nothing, yet its vacuum step lies 0.26 ± 0.05 V from that of the stack with no layer, for an unknown cause. So the zero of these shifts is unsure by about that much, and those from the blank were mostly more negative than the measured ones.", "threshold_shift_of_all_cells_V": {"mean": -0.364, "standard_error": 0.089, "cells": 127, "mean_from_the_stack_with_no_layer": -0.092}, "r2SCAN": {"vacuum_step_hafnia_less_silica_eV": -1.397, "slab_gap_eV": 4.43, "highest_filled_state_shares": {"O": 0.96, "Si": 0.0, "Hf": 0.01, "P": 0.0, "Gd": 0.03}, "lowest_empty_state_shares": {"O": 0.15, "Si": 0.0, "Hf": 0.85, "P": 0.0, "Gd": 0.0}, "threshold_shift_V": 0.107, "largest_force_left_eV_per_angstrom": 0.177, "dopants": {"Gd": {"effective_coordination_number": 4.86, "oxygen_bond_angstrom": 2.273, "share_of_its_oxygens_on_Si": 0.32, "share_of_its_oxygens_on_Hf": 0.26}, "P": {"effective_coordination_number": 3.95, "oxygen_bond_angstrom": 1.538, "share_of_its_oxygens_on_Si": 0.0, "share_of_its_oxygens_on_Hf": 0.5}}, "Si_O_Si_bridges": 46, "oxygens_on_one_Si": 4, "O_O_bonds": 0}, "structure_from_the_learned_potentials": {"cell_angstrom": [10.5, 10.5, 30.0], "elements": "O O O Si O Si Si Si Si O O O Si O O Si O O Si O Si O O Si O Si O Si O Si O O O O O Si O O Si O Si O O O O O O Si O O O O O O O Si O Si Si Si Si O Si O O O O O Si O O O O Hf O Hf Hf O O O O O O O O O Hf Hf O O O Hf O Hf O O O O Hf O Hf O O O Hf O Hf Hf O O O O Hf Hf Hf O Hf Hf O Hf O O O Hf Hf Hf O O O Hf O Hf O O O O O O O O Hf O O O O O O P Gd Gd O Gd O P O O O O O O Gd O O O O O P P", "tags": "101001111001011111000011000010001111110101010010000100011110101101010100221221221222211121211122222122112111212212211112111122121221112121111222111111111111111111111111", "positions_angstrom": [[3.954, 4.666, 12.992], [8.64, 5.703, 7.675], [2.149, 9.759, 9.259], [5.654, 4.928, 6.865], [6.681, 10.021, 8.974], [5.334, 0.333, 8.726], [0.716, 3.981, 11.928], [3.027, 5.549, 12.021], [1.693, 4.862, 9.388], [6.353, 4.644, 8.311], [8.553, 8.902, 7.556], [1.496, 2.628, 12.329], [1.719, 0.686, 8.656], [6.26, 5.651, 14.109], [8.299, 6.752, 12.482], [8.939, 0.266, 11.347], [4.643, 0.717, 10.144], [10.435, 0.482, 11.938], [2.967, 1.622, 6.087], [2.766, 3.223, 5.776], [8.082, 9.222, 9.054], [2.188, 3.916, 8.145], [8.01, 7.908, 10.013], [1.323, 1.224, 11.532], [8.873, 7.211, 5.528], [7.969, 4.474, 8.522], [9.904, 9.843, 5.516], [2.728, 4.519, 6.729], [9.69, 3.77, 12.328], [0.227, 0.651, 6.057], [0.451, 7.987, 6.897], [4.494, 1.259, 5.593], [7.305, 4.145, 12.496], [9.08, 10.281, 9.803], [8.269, 4.187, 10.08], [3.382, 8.814, 8.833], [1.323, 1.565, 9.935], [4.15, 8.208, 10.102], [8.563, 2.838, 6.134], [2.622, 0.374, 11.877], [8.208, 5.837, 6.104], [8.193, 1.759, 11.406], [2.876, 1.287, 7.681], [4.869, 1.705, 12.585], [8.455, 3.114, 7.747], [5.592, 3.574, 6.0], [2.44, 8.174, 17.147], [9.53, 8.482, 6.343], [0.432, 0.506, 7.672], [6.58, 5.996, 6.057], [1.726, 0.815, 5.394], [2.936, 5.322, 10.387], [4.114, 5.325, 6.991], [0.811, 6.047, 8.683], [7.326, 1.817, 5.718], [7.672, 7.971, 11.616], [4.683, 9.58, 12.313], [4.235, 0.539, 11.737], [4.6, 8.133, 11.633], [1.43, 6.865, 7.431], [8.365, 3.388, 11.495], [1.761, 5.754, 6.28], [7.738, 5.543, 13.469], [0.646, 4.1, 10.316], [8.563, 4.352, 5.448], [3.595, 7.07, 12.377], [5.712, 1.647, 7.832], [4.421, 9.701, 7.966], [5.797, 2.002, 6.261], [8.145, 9.501, 12.085], [2.737, 7.598, 8.062], [9.898, 2.016, 5.752], [8.095, 3.153, 22.792], [9.569, 10.152, 24.177], [7.71, 5.428, 17.164], [9.57, 3.152, 24.177], [1.731, 8.402, 23.074], [9.218, 9.922, 18.642], [0.365, 4.9, 24.544], [2.844, 6.652, 22.789], [6.938, 3.142, 19.109], [5.566, 6.654, 22.595], [8.424, 1.404, 24.605], [3.172, 4.902, 24.603], [8.093, 6.656, 22.793], [1.358, 6.621, 19.043], [5.42, 3.219, 20.465], [2.696, 8.374, 19.169], [0.364, 8.403, 24.547], [9.417, 8.507, 20.808], [5.564, 10.153, 22.596], [5.234, 10.179, 20.47], [0.217, 7.043, 16.435], [0.045, 6.67, 20.542], [0.318, 3.152, 22.589], [5.613, 1.402, 24.552], [2.847, 3.153, 22.788], [8.424, 8.405, 24.606], [4.318, 3.151, 24.179], [6.662, 1.382, 20.932], [6.982, 1.404, 23.081], [3.171, 1.403, 24.602], [3.885, 10.074, 18.912], [4.192, 1.596, 20.337], [6.983, 4.904, 23.079], [6.694, 4.998, 20.903], [5.208, 6.668, 20.523], [0.097, 10.177, 20.43], [0.315, 10.151, 22.59], [9.428, 4.859, 20.873], [0.316, 6.653, 22.59], [8.425, 4.905, 24.604], [7.996, 8.427, 19.385], [6.98, 8.404, 23.082], [1.734, 4.901, 23.074], [1.45, 1.304, 20.902], [2.668, 5.046, 19.228], [2.639, 1.245, 19.053], [4.155, 4.842, 20.695], [4.315, 10.152, 24.18], [1.444, 8.449, 20.877], [6.552, 6.734, 18.838], [1.442, 4.942, 20.942], [8.113, 4.876, 19.333], [1.732, 1.403, 23.073], [9.569, 6.653, 24.176], [9.628, 3.792, 18.594], [5.613, 4.902, 24.549], [9.554, 2.787, 15.758], [4.316, 6.651, 24.179], [5.568, 3.152, 22.595], [7.845, 1.282, 19.107], [0.914, 9.141, 15.441], [2.433, 4.568, 17.055], [3.171, 8.402, 24.601], [6.679, 8.319, 20.936], [0.364, 1.404, 24.544], [6.688, 10.1, 19.069], [4.162, 8.414, 20.762], [1.764, 3.13, 19.174], [0.174, 3.218, 20.41], [2.843, 10.153, 22.789], [8.093, 10.154, 22.792], [5.612, 8.402, 24.554], [1.474, 5.284, 12.519], [1.358, 10.171, 18.86], [5.571, 6.764, 16.503], [3.578, 3.508, 17.016], [9.834, 4.864, 16.356], [9.518, 9.307, 16.429], [7.933, 1.474, 17.141], [4.251, 6.026, 14.871], [9.082, 6.694, 19.104], [6.846, 6.714, 17.262], [3.888, 6.69, 18.972], [7.725, 7.989, 17.113], [4.386, 3.813, 15.731], [9.463, 1.48, 20.294], [6.105, 7.604, 11.759], [8.9, 0.408, 15.168], [5.593, 3.233, 13.774], [2.319, 7.011, 14.975], [8.87, 5.336, 14.564], [7.222, 2.296, 14.881], [4.349, 3.823, 18.349], [3.142, 2.038, 17.134], [1.506, 7.823, 15.978], [8.409, 1.779, 15.681]]}, "structure_after_r2SCAN": {"cell_angstrom": [10.5, 10.5, 30.0], "elements": "O O O Si O Si Si Si Si O O O Si O O Si O O Si O Si O O Si O Si O Si O Si O O O O O Si O O Si O Si O O O O O O Si O O O O O O O Si O Si Si Si Si O Si O O O O O Si O O O O Hf O Hf Hf O O O O O O O O O Hf Hf O O O Hf O Hf O O O O Hf O Hf O O O Hf O Hf Hf O O O O Hf Hf Hf O Hf Hf O Hf O O O Hf Hf Hf O O O Hf O Hf O O O O O O O O Hf O O O O O O P Gd Gd O Gd O P O O O O O O Gd O O O O O P P", "tags": "101001111001011111000011000010001111110101010010000100011110101101010100221221221222211121211122222122112111212212211112111122121221112121111222111111111111111111111111", "positions_angstrom": [[3.842, 4.713, 13.047], [8.64, 5.703, 7.675], [2.148, 9.761, 9.258], [5.654, 4.928, 6.865], [6.681, 10.021, 8.974], [5.335, 0.334, 8.729], [0.659, 4.014, 11.926], [2.953, 5.583, 12.031], [1.668, 4.848, 9.387], [6.353, 4.644, 8.311], [8.553, 8.902, 7.556], [1.452, 2.668, 12.324], [1.719, 0.686, 8.656], [6.183, 5.788, 14.026], [8.278, 6.802, 12.431], [8.909, 0.308, 11.33], [4.635, 0.717, 10.144], [10.408, 0.514, 11.92], [2.967, 1.622, 6.087], [2.766, 3.223, 5.776], [8.082, 9.222, 9.054], [2.188, 3.916, 8.145], [7.995, 7.906, 9.992], [1.3, 1.256, 11.532], [8.873, 7.211, 5.528], [7.969, 4.474, 8.522], [9.904, 9.843, 5.516], [2.728, 4.519, 6.729], [9.64, 3.807, 12.342], [0.227, 0.651, 6.057], [0.451, 7.987, 6.897], [4.494, 1.259, 5.593], [7.254, 4.216, 12.47], [9.071, 10.299, 9.792], [8.251, 4.21, 10.081], [3.379, 8.817, 8.825], [1.327, 1.579, 9.929], [4.134, 8.214, 10.097], [8.563, 2.838, 6.134], [2.605, 0.422, 11.891], [8.208, 5.837, 6.104], [8.162, 1.797, 11.401], [2.876, 1.287, 7.681], [4.875, 1.726, 12.577], [8.455, 3.114, 7.747], [5.592, 3.574, 6.0], [2.403, 8.445, 17.075], [9.53, 8.482, 6.343], [0.432, 0.506, 7.672], [6.58, 5.996, 6.057], [1.726, 0.815, 5.394], [2.897, 5.304, 10.408], [4.114, 5.325, 6.991], [0.811, 6.047, 8.683], [7.326, 1.817, 5.718], [7.637, 8.014, 11.583], [4.638, 9.597, 12.322], [4.22, 0.562, 11.741], [4.568, 8.156, 11.628], [1.43, 6.865, 7.431], [8.322, 3.426, 11.499], [1.761, 5.754, 6.28], [7.665, 5.63, 13.421], [0.6, 4.106, 10.31], [8.563, 4.352, 5.448], [3.554, 7.096, 12.364], [5.712, 1.647, 7.832], [4.419, 9.707, 7.964], [5.797, 2.002, 6.261], [8.082, 9.55, 12.038], [2.737, 7.598, 8.062], [9.898, 2.016, 5.752], [7.995, 3.455, 22.671], [9.469, 10.454, 24.055], [7.665, 5.756, 17.103], [9.471, 3.454, 24.055], [1.632, 8.704, 22.952], [9.167, 10.209, 18.669], [0.265, 5.202, 24.423], [2.745, 6.954, 22.668], [6.92, 3.406, 18.986], [5.466, 6.956, 22.474], [8.324, 1.706, 24.484], [3.073, 5.204, 24.482], [7.993, 6.957, 22.672], [1.309, 6.893, 18.964], [5.368, 3.509, 20.339], [2.64, 8.664, 19.068], [0.264, 8.705, 24.426], [9.35, 8.78, 20.746], [5.465, 10.454, 22.474], [5.169, 10.484, 20.355], [0.169, 7.396, 16.333], [-0.027, 6.962, 20.436], [0.218, 3.454, 22.467], [5.513, 1.704, 24.431], [2.747, 3.454, 22.667], [8.324, 8.706, 24.484], [4.219, 3.453, 24.058], [6.598, 1.686, 20.822], [6.882, 1.706, 22.959], [3.072, 1.705, 24.481], [3.803, 10.378, 18.836], [4.139, 1.897, 20.231], [6.884, 5.205, 22.958], [6.624, 5.287, 20.774], [5.143, 6.967, 20.416], [0.028, 10.458, 20.335], [0.216, 10.453, 22.468], [9.355, 5.147, 20.768], [0.216, 6.955, 22.469], [8.325, 5.207, 24.483], [7.939, 8.717, 19.326], [6.88, 8.706, 22.961], [1.634, 5.203, 22.952], [1.384, 1.596, 20.794], [2.626, 5.333, 19.173], [2.565, 1.529, 18.983], [4.098, 5.138, 20.614], [4.216, 10.454, 24.058], [1.373, 8.75, 20.764], [6.488, 7.069, 18.74], [1.367, 5.234, 20.842], [8.049, 5.168, 19.24], [1.633, 1.705, 22.952], [9.469, 6.955, 24.055], [9.572, 4.083, 18.51], [5.513, 5.204, 24.428], [9.645, 3.04, 15.672], [4.216, 6.953, 24.058], [5.468, 3.454, 22.474], [7.818, 1.562, 19.011], [0.924, 9.511, 15.41], [2.527, 4.883, 16.983], [3.071, 8.704, 24.48], [6.602, 8.619, 20.843], [0.264, 1.705, 24.423], [6.635, 10.405, 18.978], [4.105, 8.711, 20.635], [1.704, 3.435, 19.078], [0.101, 3.519, 20.294], [2.744, 10.455, 22.668], [7.993, 10.455, 22.671], [5.512, 8.704, 24.433], [1.393, 5.338, 12.514], [1.284, 10.468, 18.757], [5.571, 7.093, 16.384], [3.608, 3.756, 16.998], [9.839, 5.165, 16.302], [9.489, 9.745, 16.385], [8.193, 1.559, 17.042], [4.169, 6.218, 14.865], [9.011, 6.985, 19.035], [6.821, 7.048, 17.177], [3.827, 6.968, 18.886], [7.7, 8.318, 17.05], [4.47, 4.009, 15.759], [9.407, 1.79, 20.199], [6.075, 7.644, 11.734], [8.933, 0.724, 14.9], [5.524, 3.331, 13.763], [2.251, 7.342, 14.881], [8.799, 5.446, 14.512], [7.246, 2.601, 14.948], [4.342, 4.058, 18.348], [3.104, 2.318, 17.09], [1.466, 8.158, 15.892], [8.508, 2.044, 15.564]]}, "run_times": ["melt and quench of 2 cells with the learned potential PET-MAD, 64 runs (168 atoms): 2,026 to 5,715 s each on 4 vCPUs (AMD EPYC, Intel Xeon).", "r²SCAN relaxation in VASP, 127 runs (168 atoms): 1,042 to 12,945 s each on 16 vCPUs (AMD EPYC, Intel Xeon).", "HSE06 single point in VASP, 4 runs (168 atoms): 2,112 to 3,821 s each on 16 vCPUs (AMD EPYC)."]}